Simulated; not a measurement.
{"material": "amorphous SiO₂/largely crystalline HfO₂ with an oxide layer of 50% Ba and 50% In, at 3.6×10¹⁴ cations/cm²", "family": "thinner and thicker dipole layers between amorphous silica and largely crystalline hafnia", "design": {"dopant": "Ba", "codopant": "In", "share": 50, "cations": 4}, "added_cations_1e14_per_cm2": {"Ba": 1.81, "In": 1.81}, "method": "Learned potentials made this structure. NEP89 quenched the two films, and PET-MAD relaxed them, and then, with every mass set to 25 u, melted the middle of the stack at 5000 K, held it at 3200 K for 4.5 ps, cooled it to 1400 K in 9 ps and then to 100 K, and relaxed it. r²SCAN at 500 eV (PAW, Γ point, dipole correction) then relaxed it for up to 12 steps, towards 0.12 eV/Å. Atoms tagged 0 stayed where the potentials put them, and those tagged 2 moved as one body. The undoped stacks' and crystalline oxides' values were calculated beforehand in the DFT code, with the same PAW files. A threshold shift is the vacuum step of a blank, which is the same stack with a layer of HfO₂, less this stack's. The blank's layer has as many cations as this one. What HSE06 adds to the blank is taken from a blank with eight. No cell was tested for whether bonds still join the silica to the hafnia.", "check_against_measurements": "At this dose the method failed its check. With La, Al and Y, mean shifts from the blank were 0.165 V off, where predicting no shift gives 0.166, though the three came out in the measured order. From the stack with no layer, which wasn't the check's zero, they were 0.05 V off. The measured values were interpolated or scaled from other doses, and the other elements and quantities are unchecked at this one. No measured shift was compared for Ba. No measured shift was compared for In.", "limits": "There is no silicon channel, gate metal or fixed charge, and the layer was put at the interface by hand. The potentials have no explicit long-range electrostatics. PET-MAD's energies favour large dipoles more than r²SCAN's do, so it probably exaggerates differences between layers. The slab's free faces can set its gap. The melt's height is fixed by an assumed volume for each oxide, which the added thickness mostly repeats.", "note": "This is one small glass. Its step scatters from glass to glass by 0.6 to 1.2 V, depending on the layer, so only the mean of many is a prediction. A state's shares are as the DFT code divides it among the atoms, and another division would give other shares.", "zero_of_the_shifts": "The blank only adds HfO₂ to HfO₂, which should shift nothing, yet its vacuum step lies 0.21 ± 0.05 V from that of the stack with no layer, for an unknown cause. So the zero of these shifts is unsure by about that much, and those from the blank were mostly more negative than the measured ones.", "threshold_shift_of_all_cells_V": {"mean": -0.468, "standard_error": 0.082, "cells": 128, "mean_from_the_stack_with_no_layer": -0.255}, "r2SCAN": {"vacuum_step_hafnia_less_silica_eV": -1.077, "slab_gap_eV": 3.697, "highest_filled_state_shares": {"Si": 0.03, "O": 0.94, "Hf": 0.0, "Ba": 0.02, "In": 0.0}, "lowest_empty_state_shares": {"Si": 0.03, "O": 0.56, "Hf": 0.18, "Ba": 0.02, "In": 0.21}, "threshold_shift_V": -0.881, "largest_force_left_eV_per_angstrom": 0.099, "dopants": {"Ba": {"effective_coordination_number": 5.74, "oxygen_bond_angstrom": 2.751, "share_of_its_oxygens_on_Si": 0.47, "share_of_its_oxygens_on_Hf": 0.67}, "In": {"effective_coordination_number": 5.24, "oxygen_bond_angstrom": 2.182, "share_of_its_oxygens_on_Si": 0.2, "share_of_its_oxygens_on_Hf": 0.8}}, "Si_O_Si_bridges": 46, "oxygens_on_one_Si": 5, "O_O_bonds": 0}, "structure_from_the_learned_potentials": {"cell_angstrom": [10.5, 10.5, 28.0], "elements": "Si Si Si O Si O Si O O O O Si Si Si Si O O Si O Si Si O O Si O Si O O Si O O Si O Si O Si Si O Si Si Si O O O O O O O O Si O O O O Si O O O O O O O O O O O O O O O O O O Hf Hf O O O O O O O O O Hf O O O O O O O O Hf O O O Hf O Hf O O Hf O Hf Hf Hf O O O Hf O O Hf Hf O O Hf O O Hf Hf O O O Hf Hf O O Hf Hf O Hf O O O O Hf Hf O O Hf O O Ba O Ba O O In In O O", "tags": "101111000111011101011101101001101000010001110000010101001001000001010111211112112111222122212111221211221122222222112222112121111211212112121221111111111", "positions_angstrom": [[3.704, 5.652, 11.197], [4.583, 10.281, 6.26], [5.712, 6.764, 13.268], [1.876, 0.062, 12.048], [6.012, 9.807, 12.842], [8.438, 4.121, 10.206], [7.96, 3.932, 8.645], [3.571, 0.845, 5.502], [2.392, 4.998, 7.764], [1.456, 2.932, 13.328], [6.066, 6.85, 9.837], [7.104, 7.386, 10.996], [2.43, 1.911, 6.019], [3.32, 0.49, 11.491], [4.963, 2.837, 10.654], [3.119, 0.47, 9.897], [4.439, 0.126, 7.863], [1.205, 3.951, 12.117], [9.932, 1.533, 7.518], [9.498, 3.629, 11.294], [7.763, 1.395, 11.332], [4.343, 6.647, 12.32], [4.771, 2.489, 9.04], [0.731, 9.283, 11.987], [5.493, 5.712, 14.456], [3.667, 1.329, 8.664], [3.203, 6.332, 9.836], [2.744, 3.464, 5.59], [8.448, 7.494, 6.816], [7.29, 0.28, 12.332], [4.481, 10.175, 12.262], [3.612, 7.319, 6.547], [2.387, 5.014, 11.981], [7.721, 10.218, 6.078], [0.664, 5.128, 5.898], [2.115, 6.365, 8.595], [6.062, 6.389, 8.285], [8.826, 2.397, 12.099], [2.249, 4.91, 6.139], [8.604, 1.15, 8.372], [9.87, 1.815, 5.914], [4.73, 4.415, 10.909], [0.164, 8.959, 10.414], [8.653, 7.291, 10.488], [9.361, 3.34, 5.577], [0.924, 1.578, 5.449], [7.606, 2.42, 8.187], [9.434, 7.773, 8.094], [8.337, 8.736, 5.776], [10.004, 7.686, 9.623], [4.711, 6.505, 7.425], [6.45, 8.745, 11.537], [7.852, 10.403, 7.691], [6.451, 2.318, 10.984], [9.651, 4.77, 6.32], [9.295, 4.494, 7.893], [0.682, 6.542, 9.378], [6.132, 10.405, 5.733], [3.072, 6.178, 5.49], [10.133, 4.505, 12.591], [4.128, 8.732, 5.96], [7.008, 7.414, 7.51], [8.808, 6.131, 5.986], [6.715, 4.896, 8.275], [2.352, 7.602, 7.556], [4.596, 6.996, 16.748], [8.712, 0.802, 5.335], [1.448, 7.98, 12.52], [2.51, 1.845, 7.646], [8.611, 0.943, 9.989], [6.975, 6.396, 12.313], [0.539, 3.338, 10.742], [8.61, 1.664, 22.592], [3.58, 7.072, 18.421], [0.681, 1.783, 17.511], [7.149, 6.674, 16.543], [7.975, 9.859, 16.145], [8.58, 3.415, 20.637], [5.173, 10.365, 16.817], [8.839, 1.597, 14.844], [0.925, 8.65, 22.665], [10.02, 9.884, 12.886], [7.104, 4.797, 18.152], [7.529, 1.494, 17.821], [4.734, 5.152, 21.122], [8.613, 8.656, 22.601], [8.577, 10.403, 20.645], [0.537, 4.8, 15.317], [5.854, 3.405, 20.825], [3.364, 1.656, 22.604], [8.583, 6.914, 20.636], [2.619, 1.339, 17.661], [0.61, 6.908, 20.836], [7.033, 1.254, 15.701], [4.291, 5.185, 18.974], [9.606, 5.048, 18.955], [3.366, 8.647, 22.592], [7.324, 6.905, 22.218], [0.951, 1.772, 15.517], [9.99, 5.16, 21.123], [4.146, 3.867, 16.63], [9.681, 3.297, 16.921], [7.318, 3.41, 22.218], [3.331, 6.886, 20.644], [8.156, 6.721, 18.337], [0.655, 8.431, 17.424], [9.99, 8.655, 21.135], [3.324, 10.409, 20.647], [3.325, 3.396, 20.638], [3.364, 5.143, 22.598], [9.99, 1.658, 21.13], [0.923, 1.658, 22.66], [0.92, 5.158, 22.656], [7.321, 10.407, 22.226], [8.544, 10.218, 18.381], [6.576, 3.208, 15.72], [0.602, 3.408, 20.839], [2.075, 10.403, 22.235], [6.174, 8.653, 22.649], [0.603, 10.405, 20.852], [8.348, 3.262, 18.515], [5.844, 5.02, 16.321], [6.169, 5.156, 22.647], [10.291, 10.433, 17.228], [8.61, 5.164, 22.589], [0.362, 5.123, 17.278], [3.534, 3.337, 18.434], [3.853, 2.087, 11.658], [0.722, 8.701, 15.492], [2.073, 6.9, 22.229], [10.304, 3.076, 14.61], [4.72, 8.629, 19.066], [4.733, 1.657, 21.128], [9.872, 8.692, 19.024], [6.171, 1.663, 22.651], [9.809, 1.694, 19.052], [7.353, 8.604, 18.376], [4.742, 8.651, 21.125], [3.958, 10.418, 18.394], [5.849, 10.406, 20.841], [4.688, 1.748, 19.038], [2.074, 3.404, 22.226], [5.856, 6.902, 20.827], [1.559, 3.656, 18.105], [3.54, 1.821, 14.799], [2.466, 8.991, 18.049], [2.301, 6.87, 14.394], [9.749, 6.858, 17.139], [5.916, 0.343, 14.279], [6.184, 8.531, 16.341], [9.798, 10.104, 14.887], [5.823, 8.331, 13.907], [1.785, 6.553, 17.56]]}, "structure_after_r2SCAN": {"cell_angstrom": [10.5, 10.5, 28.0], "elements": "Si Si Si O Si O Si O O O O Si Si Si Si O O Si O Si Si O O Si O Si O O Si O O Si O Si O Si Si O Si Si Si O O O O O O O O Si O O O O Si O O O O O O O O O O O O O O O O O O Hf Hf O O O O O O O O O Hf O O O O O O O O Hf O O O Hf O Hf O O Hf O Hf Hf Hf O O O Hf O O Hf Hf O O Hf O O Hf Hf O O O Hf Hf O O Hf Hf O Hf O O O O Hf Hf O O Hf O O Ba O Ba O O In In O O", "tags": "101111000111011101011101101001101000010001110000010101001001000001010111211112112111222122212111221211221122222222112222112121111211212112121221111111111", "positions_angstrom": [[3.699, 5.554, 11.133], [4.583, 10.281, 6.26], [5.696, 6.534, 13.179], [1.98, -0.106, 12.054], [6.024, 9.65, 12.696], [8.367, 4.12, 10.208], [7.96, 3.932, 8.645], [3.571, 0.845, 5.502], [2.392, 4.998, 7.764], [1.354, 2.727, 13.091], [6.085, 6.82, 9.836], [7.195, 7.219, 10.978], [2.43, 1.911, 6.019], [3.372, 0.342, 11.392], [5.002, 2.76, 10.66], [3.006, 0.486, 9.84], [4.439, 0.126, 7.863], [1.174, 3.843, 11.967], [9.932, 1.533, 7.518], [9.484, 3.617, 11.207], [7.793, 1.357, 11.336], [4.323, 6.546, 12.246], [4.771, 2.489, 9.04], [0.772, 9.181, 11.881], [5.459, 5.378, 14.258], [3.667, 1.329, 8.664], [3.224, 6.298, 9.805], [2.744, 3.464, 5.59], [8.448, 7.494, 6.816], [7.284, 0.237, 12.299], [4.581, 9.914, 11.896], [3.612, 7.319, 6.547], [2.387, 4.869, 11.87], [7.721, 10.218, 6.078], [0.664, 5.128, 5.898], [2.115, 6.365, 8.595], [6.062, 6.389, 8.285], [8.861, 2.392, 12.112], [2.249, 4.91, 6.139], [8.604, 1.15, 8.372], [9.87, 1.815, 5.914], [4.742, 4.329, 10.903], [0.197, 8.93, 10.304], [8.737, 7.116, 10.478], [9.361, 3.34, 5.577], [0.924, 1.578, 5.449], [7.606, 2.42, 8.187], [9.434, 7.773, 8.094], [8.337, 8.736, 5.776], [10.029, 7.625, 9.596], [4.711, 6.505, 7.425], [6.708, 8.621, 11.543], [7.852, 10.403, 7.691], [6.507, 2.301, 10.967], [9.651, 4.77, 6.32], [9.295, 4.494, 7.893], [0.686, 6.478, 9.353], [6.132, 10.405, 5.733], [3.072, 6.178, 5.49], [10.159, 4.511, 12.43], [4.128, 8.732, 5.96], [7.008, 7.414, 7.51], [8.808, 6.131, 5.986], [6.715, 4.896, 8.275], [2.352, 7.602, 7.556], [4.41, 6.677, 16.431], [8.712, 0.802, 5.335], [1.416, 7.821, 12.351], [2.51, 1.845, 7.646], [8.654, 0.958, 9.99], [6.975, 6.186, 12.235], [0.477, 3.28, 10.578], [8.466, 1.329, 22.273], [3.421, 6.75, 18.114], [0.524, 1.47, 17.185], [6.98, 6.366, 16.324], [7.832, 9.56, 15.901], [8.436, 3.08, 20.319], [5.072, 10.071, 16.578], [8.639, 1.322, 14.663], [0.781, 8.315, 22.347], [10.039, 9.825, 12.706], [6.968, 4.491, 17.919], [7.375, 1.16, 17.612], [4.59, 4.817, 20.803], [8.47, 8.321, 22.283], [8.433, 10.068, 20.327], [0.41, 4.465, 15.044], [5.71, 3.07, 20.507], [3.22, 1.322, 22.285], [8.439, 6.579, 20.318], [2.464, 1.022, 17.325], [0.466, 6.573, 20.518], [6.851, 0.96, 15.531], [4.178, 4.852, 18.634], [9.47, 4.716, 18.659], [3.222, 8.312, 22.273], [7.18, 6.57, 21.9], [0.749, 1.429, 15.185], [9.846, 4.825, 20.804], [3.921, 3.578, 16.32], [9.525, 2.986, 16.611], [7.174, 3.075, 21.899], [3.187, 6.551, 20.325], [8.034, 6.403, 18.072], [0.504, 8.084, 17.126], [9.846, 8.32, 20.816], [3.18, 10.074, 20.328], [3.181, 3.061, 20.32], [3.22, 4.808, 22.279], [9.847, 1.323, 20.812], [0.779, 1.323, 22.342], [0.777, 4.823, 22.337], [7.178, 10.072, 21.907], [8.399, 9.887, 18.099], [6.401, 2.9, 15.595], [0.458, 3.073, 20.521], [1.931, 10.068, 21.917], [6.031, 8.318, 22.331], [0.459, 10.07, 20.533], [8.205, 2.944, 18.214], [5.666, 4.723, 16.156], [6.025, 4.821, 22.329], [10.157, 10.105, 16.949], [8.467, 4.829, 22.27], [0.217, 4.796, 16.98], [3.358, 3.006, 18.129], [3.95, 1.92, 11.654], [0.553, 8.374, 15.212], [1.93, 6.564, 21.91], [10.11, 2.768, 14.313], [4.566, 8.299, 18.747], [4.589, 1.322, 20.809], [9.73, 8.346, 18.72], [6.027, 1.328, 22.332], [9.682, 1.382, 18.74], [7.218, 8.28, 18.12], [4.598, 8.316, 20.807], [3.794, 10.094, 18.092], [5.705, 10.072, 20.523], [4.522, 1.423, 18.723], [1.93, 3.069, 21.908], [5.712, 6.567, 20.508], [1.394, 3.322, 17.818], [3.361, 1.61, 14.569], [2.326, 8.655, 17.719], [2.192, 6.593, 14.219], [9.595, 6.519, 16.829], [5.718, 0.1, 14.083], [6.046, 8.227, 16.086], [9.667, 9.861, 14.687], [5.797, 8.09, 13.804], [1.632, 6.225, 17.26]]}, "run_times": ["melt and quench of 2 cells with the learned potential PET-MAD, 64 runs (153 atoms): 2,117 to 4,718 s each on 4 vCPUs (AMD EPYC, Intel Xeon).", "r²SCAN relaxation, 128 runs (153 atoms): 93 to 873 s each on 16 vCPUs (AMD EPYC, Intel Xeon).", "HSE06 single point, 4 runs (153 atoms): 339 to 853 s each on 16 vCPUs (AMD EPYC, Intel Xeon)."]}